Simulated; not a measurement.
{"series": "surface segregation, as the dopant changes (crystal: Si; face: (001)-2×1; cover: H; strain: strained by +1.5% in its plane)", "what_changes": "the dopant", "about": "These values are gathered from the members' own records, and the series may have further members that aren't given here. A pair of members is compared in the methods that have both. The methods disagree on it if two put it in opposite orders, each by more than any stated margin, and it's otherwise too close to tell if one is within that margin. Signs are counted likewise. A percentage is null where the mean size is within the margin. Agreement between methods doesn't show that they're right.", "quantities": [{"quantity": "the segregation energy from a deep layer to the lowest site in the outermost layer of the atoms that it replaces, with any cover left in place, in eV", "methods_and_checks": ["Plane-wave PAW DFT on slabs in the DFT code, with no zero-point terms. The structures were relaxed with r²SCAN+rVV10, and any other method is a single point on those. This sort of step missed our check against measurements. Against 6 measured segregation enthalpies on Si(001) and Ge(001), r²SCAN+rVV10 was off by 0.29 eV on average (53% of their mean size), and too low in 4. On the same structures the error was 0.30 eV (53%) in HSE06-D3(BJ), 0.26 eV (47%) in rev-vdW-DF2, 0.28 eV (51%) in RPBE. Of 9 differences over 0.3 eV between those cases, r²SCAN+rVV10 had the right sign in 8, and was off by 0.39 eV (72%) on average. The references are all one laboratory's, from growth that may not have reached equilibrium, and no compound was checked. RPBE has no dispersion term, so can put a state that dispersion binds, as it does a large adsorbed molecule, far too high. The methods' agreement is therefore also counted without it. "], "members": [{"member": "As", "note": "The program warned of one of its states in HSE06-D3(BJ).", "r²SCAN+rVV10": 0.28, "HSE06-D3(BJ)": 0.27, "rev-vdW-DF2": 0.28, "RPBE": 0.27}, {"member": "Bi", "note": "The program warned of one of its states in HSE06-D3(BJ).", "r²SCAN+rVV10": 0.26, "HSE06-D3(BJ)": 0.41, "rev-vdW-DF2": 0.14, "RPBE": 0.08}, {"member": "C", "r²SCAN+rVV10": -1.02, "HSE06-D3(BJ)": -1.09, "rev-vdW-DF2": -0.93, "RPBE": -1.04, "ωB97M-V": -0.95}, {"member": "Ge", "r²SCAN+rVV10": 0.1, "HSE06-D3(BJ)": 0.09, "rev-vdW-DF2": 0.09, "RPBE": 0.08, "ωB97M-V": 0.12}, {"member": "N", "note": "Its own record lists a doubt.", "r²SCAN+rVV10": -1.14, "HSE06-D3(BJ)": -1.27, "rev-vdW-DF2": -1.0, "RPBE": -1.07}, {"member": "P", "note": "The program warned of one of its states in HSE06-D3(BJ).", "r²SCAN+rVV10": 0.03, "HSE06-D3(BJ)": 0.0, "rev-vdW-DF2": 0.06, "RPBE": 0.0}, {"member": "Pb", "r²SCAN+rVV10": -0.06, "HSE06-D3(BJ)": 0.01, "rev-vdW-DF2": -0.12, "RPBE": -0.13, "ωB97M-V": 0.01}, {"member": "S", "note": "Its own record lists a doubt.", "r²SCAN+rVV10": -0.45, "HSE06-D3(BJ)": -0.68, "rev-vdW-DF2": -0.39, "RPBE": -0.45}, {"member": "Te", "note": "Its own record lists a doubt. The program warned of one of its states in HSE06-D3(BJ).", "r²SCAN+rVV10": -0.74, "HSE06-D3(BJ)": -0.75, "rev-vdW-DF2": -0.7, "RPBE": -0.79}], "agreement": {"margin": 0.03, "all methods but RPBE": {"on_each_member's_sign": {"agree": 7, "disagree": 0, "too_close_to_tell": 2}, "on_each_pair's_order": {"agree": 33, "disagree": 1, "too_close_to_tell": 2}}, "all methods": {"on_each_member's_sign": {"agree": 7, "disagree": 0, "too_close_to_tell": 2}, "on_each_pair's_order": {"agree": 31, "disagree": 1, "too_close_to_tell": 4}}, "HSE06-D3(BJ) against r²SCAN+rVV10": {"on_each_member's_sign": {"agree": 7, "disagree": 0, "too_close_to_tell": 2}, "on_each_pair's_order": {"agree": 34, "disagree": 0, "too_close_to_tell": 2}, "mean_difference": -0.03, "mean_absolute_difference_as_percent_of_the_mean_size": 17.4, "mean_absolute_difference_in_changes_between_members_as_percent_of_their_mean_size": 19.3}, "rev-vdW-DF2 against r²SCAN+rVV10": {"on_each_member's_sign": {"agree": 8, "disagree": 0, "too_close_to_tell": 1}, "on_each_pair's_order": {"agree": 34, "disagree": 0, "too_close_to_tell": 2}, "mean_difference": 0.0189, "mean_absolute_difference_as_percent_of_the_mean_size": 13.5, "mean_absolute_difference_in_changes_between_members_as_percent_of_their_mean_size": 14.3}, "ωB97M-V against r²SCAN+rVV10": {"on_each_member's_sign": {"agree": 2, "disagree": 0, "too_close_to_tell": 1}, "on_each_pair's_order": {"agree": 3, "disagree": 0}, "mean_difference": 0.0533, "mean_absolute_difference_as_percent_of_the_mean_size": 13.6, "mean_absolute_difference_in_changes_between_members_as_percent_of_their_mean_size": 4.5}, "RPBE against r²SCAN+rVV10": {"on_each_member's_sign": {"agree": 8, "disagree": 0, "too_close_to_tell": 1}, "on_each_pair's_order": {"agree": 33, "disagree": 0, "too_close_to_tell": 3}, "mean_difference": -0.0344, "mean_absolute_difference_as_percent_of_the_mean_size": 11.0, "mean_absolute_difference_in_changes_between_members_as_percent_of_their_mean_size": 11.1}}}, {"quantity": "the segregation energy from a deep layer to the lowest site in the second outermost layer of the atoms that it replaces, with any cover left in place, in eV", "methods_and_checks": ["Plane-wave PAW DFT on slabs in the DFT code, with no zero-point terms. The structures were relaxed with r²SCAN+rVV10, and any other method is a single point on those. This sort of step missed our check against measurements. Against 6 measured segregation enthalpies on Si(001) and Ge(001), r²SCAN+rVV10 was off by 0.29 eV on average (53% of their mean size), and too low in 4. On the same structures the error was 0.30 eV (53%) in HSE06-D3(BJ), 0.26 eV (47%) in rev-vdW-DF2, 0.28 eV (51%) in RPBE. Of 9 differences over 0.3 eV between those cases, r²SCAN+rVV10 had the right sign in 8, and was off by 0.39 eV (72%) on average. The references are all one laboratory's, from growth that may not have reached equilibrium, and no compound was checked. RPBE has no dispersion term, so can put a state that dispersion binds, as it does a large adsorbed molecule, far too high. The methods' agreement is therefore also counted without it. "], "members": [{"member": "As", "note": "The program warned of one of its states in HSE06-D3(BJ).", "r²SCAN+rVV10": -0.05, "HSE06-D3(BJ)": -0.04, "rev-vdW-DF2": -0.05, "RPBE": -0.05}, {"member": "Bi", "note": "The program warned of one of its states in HSE06-D3(BJ).", "r²SCAN+rVV10": -0.29, "HSE06-D3(BJ)": -0.17, "rev-vdW-DF2": -0.32, "RPBE": -0.37}, {"member": "C", "r²SCAN+rVV10": -0.45, "HSE06-D3(BJ)": -0.47, "rev-vdW-DF2": -0.43, "RPBE": -0.46, "ωB97M-V": -0.44}, {"member": "Ge", "r²SCAN+rVV10": -0.02, "HSE06-D3(BJ)": -0.02, "rev-vdW-DF2": -0.03, "RPBE": -0.02, "ωB97M-V": -0.02}, {"member": "N", "note": "Its own record lists a doubt.", "r²SCAN+rVV10": -0.99, "HSE06-D3(BJ)": -1.05, "rev-vdW-DF2": -0.89, "RPBE": -0.9}, {"member": "P", "note": "The program warned of one of its states in HSE06-D3(BJ).", "r²SCAN+rVV10": -0.1, "HSE06-D3(BJ)": -0.11, "rev-vdW-DF2": -0.09, "RPBE": -0.12}, {"member": "Pb", "r²SCAN+rVV10": -0.27, "HSE06-D3(BJ)": -0.21, "rev-vdW-DF2": -0.29, "RPBE": -0.27, "ωB97M-V": -0.24}, {"member": "S", "note": "Its own record lists a doubt. The program warned of one of its states in HSE06-D3(BJ).", "r²SCAN+rVV10": -0.33, "HSE06-D3(BJ)": -0.53, "rev-vdW-DF2": -0.17, "RPBE": -0.2}, {"member": "Te", "note": "Its own record lists a doubt. The program warned of one of its states in HSE06-D3(BJ).", "r²SCAN+rVV10": -0.4, "HSE06-D3(BJ)": -0.35, "rev-vdW-DF2": -0.39, "RPBE": -0.46}], "agreement": {"margin": 0.03, "all methods but RPBE": {"on_each_member's_sign": {"agree": 8, "disagree": 0, "too_close_to_tell": 1}, "on_each_pair's_order": {"agree": 30, "disagree": 4, "too_close_to_tell": 2}}, "all methods": {"on_each_member's_sign": {"agree": 8, "disagree": 0, "too_close_to_tell": 1}, "on_each_pair's_order": {"agree": 29, "disagree": 5, "too_close_to_tell": 2}}, "HSE06-D3(BJ) against r²SCAN+rVV10": {"on_each_member's_sign": {"agree": 8, "disagree": 0, "too_close_to_tell": 1}, "on_each_pair's_order": {"agree": 32, "disagree": 2, "too_close_to_tell": 2}, "mean_difference": -0.00556, "mean_absolute_difference_as_percent_of_the_mean_size": 18.3, "mean_absolute_difference_in_changes_between_members_as_percent_of_their_mean_size": 31.4}, "rev-vdW-DF2 against r²SCAN+rVV10": {"on_each_member's_sign": {"agree": 8, "disagree": 0, "too_close_to_tell": 1}, "on_each_pair's_order": {"agree": 32, "disagree": 2, "too_close_to_tell": 2}, "mean_difference": 0.0267, "mean_absolute_difference_as_percent_of_the_mean_size": 12.4, "mean_absolute_difference_in_changes_between_members_as_percent_of_their_mean_size": 20.7}, "ωB97M-V against r²SCAN+rVV10": {"on_each_member's_sign": {"agree": 2, "disagree": 0, "too_close_to_tell": 1}, "on_each_pair's_order": {"agree": 3, "disagree": 0}, "mean_difference": 0.0133, "mean_absolute_difference_as_percent_of_the_mean_size": 5.4, "mean_absolute_difference_in_changes_between_members_as_percent_of_their_mean_size": 7.0}, "RPBE against r²SCAN+rVV10": {"on_each_member's_sign": {"agree": 8, "disagree": 0, "too_close_to_tell": 1}, "on_each_pair's_order": {"agree": 31, "disagree": 2, "too_close_to_tell": 3}, "mean_difference": 0.00556, "mean_absolute_difference_as_percent_of_the_mean_size": 13.4, "mean_absolute_difference_in_changes_between_members_as_percent_of_their_mean_size": 23.3}}}, {"quantity": "the segregation energy from a deep layer to a bare top site, whose covering atom goes to the gas as half a molecule, in eV", "methods_and_checks": ["Plane-wave PAW DFT on slabs in the DFT code, with no zero-point terms. The structures were relaxed with r²SCAN+rVV10, and any other method is a single point on those. This sort of step missed our check against measurements. Against 6 measured segregation enthalpies on Si(001) and Ge(001), r²SCAN+rVV10 was off by 0.29 eV on average (53% of their mean size), and too low in 4. On the same structures the error was 0.30 eV (53%) in HSE06-D3(BJ), 0.26 eV (47%) in rev-vdW-DF2, 0.28 eV (51%) in RPBE. Of 9 differences over 0.3 eV between those cases, r²SCAN+rVV10 had the right sign in 8, and was off by 0.39 eV (72%) on average. The references are all one laboratory's, from growth that may not have reached equilibrium, and no compound was checked. RPBE has no dispersion term, so can put a state that dispersion binds, as it does a large adsorbed molecule, far too high. The methods' agreement is therefore also counted without it. "], "members": [{"member": "As", "note": "The program warned of one of its states in HSE06-D3(BJ).", "r²SCAN+rVV10": -0.81, "HSE06-D3(BJ)": -0.77, "rev-vdW-DF2": -0.86, "RPBE": -1.05}, {"member": "Bi", "note": "The program warned of one of its states in HSE06-D3(BJ).", "r²SCAN+rVV10": -1.6, "HSE06-D3(BJ)": -1.5, "rev-vdW-DF2": -1.66, "RPBE": -1.83}, {"member": "N", "note": "Its own record lists a doubt.", "r²SCAN+rVV10": -1.32, "HSE06-D3(BJ)": -1.33, "rev-vdW-DF2": -1.33, "RPBE": -1.45}, {"member": "P", "note": "The program warned of one of its states in HSE06-D3(BJ).", "r²SCAN+rVV10": -0.63, "HSE06-D3(BJ)": -0.6, "rev-vdW-DF2": -0.65, "RPBE": -0.88}, {"member": "S", "note": "Its own record lists a doubt. The program warned of one of its states in HSE06-D3(BJ).", "r²SCAN+rVV10": -1.25, "HSE06-D3(BJ)": -1.38, "rev-vdW-DF2": -1.09, "RPBE": -1.23}, {"member": "Te", "note": "Its own record lists a doubt. The program warned of one of its states in HSE06-D3(BJ).", "r²SCAN+rVV10": -1.54, "HSE06-D3(BJ)": -1.54, "rev-vdW-DF2": -1.44, "RPBE": -1.53}], "agreement": {"margin": 0.03, "all methods but RPBE": {"on_each_member's_sign": {"agree": 6, "disagree": 0}, "on_each_pair's_order": {"agree": 13, "disagree": 2}}, "all methods": {"on_each_member's_sign": {"agree": 6, "disagree": 0}, "on_each_pair's_order": {"agree": 13, "disagree": 2}}, "HSE06-D3(BJ) against r²SCAN+rVV10": {"on_each_member's_sign": {"agree": 6, "disagree": 0}, "on_each_pair's_order": {"agree": 13, "disagree": 2}, "mean_difference": 0.005, "mean_absolute_difference_as_percent_of_the_mean_size": 4.3, "mean_absolute_difference_in_changes_between_members_as_percent_of_their_mean_size": 18.7}, "rev-vdW-DF2 against r²SCAN+rVV10": {"on_each_member's_sign": {"agree": 6, "disagree": 0}, "on_each_pair's_order": {"agree": 15, "disagree": 0}, "mean_difference": 0.02, "mean_absolute_difference_as_percent_of_the_mean_size": 5.6, "mean_absolute_difference_in_changes_between_members_as_percent_of_their_mean_size": 21.9}, "RPBE against r²SCAN+rVV10": {"on_each_member's_sign": {"agree": 6, "disagree": 0}, "on_each_pair's_order": {"agree": 15, "disagree": 0}, "mean_difference": -0.137, "mean_absolute_difference_as_percent_of_the_mean_size": 12.3, "mean_absolute_difference_in_changes_between_members_as_percent_of_their_mean_size": 30.9}}}]}